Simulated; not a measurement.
{"formula": "Ga2Ti7O6", "space_group": "C2/m", "property": "dilute substitutional solute", "of": {"solute": "Si"}, "method": {"name": "r²SCAN supercell, relaxed in a fixed cell and corrected for its strain", "program": "dft", "known_error": "In pure non-magnetic metals, plain r²SCAN missed 22 measured heats of solution by 0.13 eV on average and up to 0.5, 32 changes of volume by 0.6 Å³ and up to 3.8, with transition metals' the worst, and 18 bindings with a vacancy by 0.07 eV and up to 0.2, and all three heats at saturation were 0.3 to 0.7 eV too high; no compound was checked."}, "notes": ["One atom of Si took the place of one of Ga or Ti or O in a supercell of 60 atoms that repeats every 9.3 Å, and the atoms were relaxed in the fixed cell. Each of eight unlike sites was calculated.", "An element's sites are numbered in the order in which the structure lists them."], "values": {"replaces": "Ga", "heat_of_solution_from_its_element_eV": -0.85, "chemical_potential_of_the_replaced_atom_for_that_heat_from_its_element_eV": -0.45, "heat_of_solution_at_saturation_eV": 0.01, "change_of_volume_Å3_per_solute_atom": -2.2}, "structure": {"cell": {"a": 17.243, "b": 2.964, "c": 7.213, "beta": 105.86}, "sites": [["Ga", "4i", 0.0619, 0, 0.6874], ["Ti", "2a", 0, 0, 0], ["Ti", "4i", 0.2101, 0, 0.6541], ["Ti", "4i", 0.3385, 0, 0.0394], ["Ti", "4i", 0.4259, 0, 0.6194], ["O", "4i", 0.2343, 0, 0.1475], ["O", "4i", 0.3108, 0, 0.5414], ["O", "4i", 0.4193, 0, 0.8831]], "relaxed_in": "r²SCAN", "starting_structure": "a calculated one from the Open Quantum Materials Database"}, "ground_state": {"method": "r²SCAN", "program": "dft", "energy_above_hull_meV_per_atom": 0, "magnetic_order": "none"}, "notes_on_the_results": {"notes": ["Its heat of solution on Ga is −0.85 eV, counted from Si (space group Fd-3m), so dissolving it gives off heat. That is for the growth of the host that favours the solute most, with a chemical potential, counted from the element at 0 K, of −0.45 eV for Ga, in equilibrium with solid TiO from the Materials Project and solid Ti₃Ga₂O from Alexandria. The heat would be 1.70 eV on Ti4, 2.46 eV on Ti2, 2.83 eV on Ti3, 3.18 eV on O1, 3.20 eV on Ti1, 3.29 eV on O3 and 4.21 eV on O2, in the growth that favours each. So those differences needn't be site preferences. The Si prefers the site of Ga to that of Ti4 by 2.91 eV where the host is grown poorest in Ga or O, and the site of Ga to that of Ti4 by 2.27 eV where it is poorest in Ti. At saturation the heat on Ga is 0.01 eV, with chemical potentials, counted from the elements at 0 K, of −0.72 eV for Si and −0.31 eV for Ga, in equilibrium with solid TiO from the Materials Project, solid Ti₂O₃ from the Materials Project and solid Ti₅Si₃O (structure by analogy). That heat depends on how stable solid Ti₅Si₃O really is, for which only a predicted structure was used. With little or no cost even then, it may dissolve far beyond the dilute limit, or form a compound that isn't listed.", "With the Si on Ga, relaxing moves the nearest atoms: 8 Ti by 0.02 to 0.18 Å inwards; 3 Ga by 0.03 Å outwards. The Si stays on the site, and as nearest neighbours has 8 Ti at 2.58 to 2.68 Å and 3 Ga at 2.99 Å. By the cell's stress and the host's bulk modulus, each atom of Si would shrink the crystal by 2.2 Å³, or 19% of a mean atom's volume. This state has no moments, and no run started with one on the solute.", "On Ti4 the Si would change the volume by −1.0 Å³, and has 2 O at 1.70 to 1.73 Å. On Ti2 it would change the volume by −2.6 Å³, and has 5 O at 1.74 to 1.81 Å. On Ti3 it would change the volume by −1.2 Å³, and has 4 O at 1.75 to 2.35 Å. On O1 it would change the volume by +14.5 Å³, and has 5 Ti at 2.28 to 2.50 Å.", "No site between the atoms was calculated. Each cell was relaxed again after the Si had been pushed 0.3 Å off its place, so that no symmetry could hold it. That gained no more than 0.02 eV. A lower form may still have been missed. Zero-point motion and the entropy of vibrations are left out."]}, "run_times": {"this_property": ["Choice of a supercell: 2 s on 16 vCPUs (AMD EPYC).", "r²SCAN single point (15 atoms, 840 k-points): 53 s on 16 vCPUs (AMD EPYC).", "r²SCAN single point, 18 runs: from 49 s (60 atoms, 3×3×3 k-mesh, spin-polarised) to 4.9 min (60 atoms, 210 k-points) on 16 vCPUs (AMD EPYC), summing to 45 min.", "r²SCAN relaxation in a fixed cell, 24 runs (60 atoms, 3×3×3 k-mesh): from 25 s (5 steps) to 2.8 min (7 steps) on 16 vCPUs, summing to 29 min.", "Together these used 20 vCPU-hours.", "Its runs, timed or not, include those on the perfect crystal, but not any shared ones behind its elements' energies and its competing phases."]}}